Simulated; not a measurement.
{"formula": "Nb3V2Ru", "space_group": "Cmmm", "property": "Bader charges", "method": {"name": "r²SCAN, with Bader's analysis of the density", "program": "our DFT code", "known_error": "In our tests on over 100 crystals, our DFT code's and VASP's mean charges of an element differed by 0.01 e in the median, and by about 0.3 e at most, in perchlorates, where our DFT code's match a calculation with all the electrons."}, "notes": ["Sites are numbered by element in the order of the structure's list, and are given only where an element's atoms differ by 0.05 e or more.", "A Bader charge is not an oxidation state: in a salt it's usually smaller, and in an alloy it also counts how the atoms share the space.", "Our own script averages the atoms' charges, and gives any maximum of the density on a bond between two like atoms of a non-metal or metalloid to those atoms.", "Electrons between the atoms, as in an electride, count as an atom's unless the density has a maximum there."], "caution": "The crystal's structure or ground state is in some doubt; see the notes after the results.", "structure": {"cell": {"a": 4.46, "b": 13.391, "c": 3.152}, "sites": [["Nb", "2a", 0, 0, 0], ["Nb", "4i", 0, 0.3331, 0], ["V", "4j", 0, 0.167, 0.5], ["Ru", "2c", 0.5, 0, 0.5]], "relaxed_in": "r²SCAN", "starting_structure": "a calculated one from the Alexandria database"}, "values": {"mean_charges_e": {"Nb": 0.32, "V": 0.24, "Ru": -1.46}, "charges_of_unlike_sites_e": {"Nb1": 0.54, "Nb2": 0.22}, "mean_basin_volumes_Å3": {"Nb": 16.3, "V": 12.8, "Ru": 19.7}}, "ground_state": {"method": "r²SCAN", "program": "our DFT code", "energy_above_hull_meV_per_atom": 58, "magnetic_order": "antiferromagnetic"}, "notes_on_the_results": {"notes": ["The remaining notes are on the crystal's structure and ground state.", "Only some starts reach its moments, and DFT often gives such a metal moments that the real one lacks, so this one's may not be real."]}, "run_times": {"this_property": ["Our DFT code, r²SCAN single point with Bader charges (12 atoms, 480 k-points, spin-polarised): 37 s on 16 vCPUs (AMD EPYC)."]}}